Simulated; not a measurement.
{"formula": "Eu3AlVS7", "space_group": "P6_3", "property": "electric field gradients and quadrupole couplings", "method": {"name": "r²SCAN", "program": "dft", "known_error": "In our tests on 74 crystals, none a known magnet or with a U, 83 quadrupole couplings lay typically 10% from the measured ones, but small ones can be far off, and in four salts with nearly degenerate d orbitals Fe's Mössbauer splittings were mostly 1.6 to 3 times too large."}, "notes": ["The gradients are for atoms at rest. Vzz is the tensor's principal value of largest size. A coupling is the size of eQVzz/h, for the isotope's tabulated quadrupole moment Q (Stone, IAEA, INDC(NDS)-0833, 2021). A site's number counts its element's sites in the structure's order.", "Spin–orbit coupling is left out, which can move the gradients at and beside Eu. In our tests it moved some heavy elements' by next to nothing, and Bi's in Bi₂Se₃ by over half.", "The gradients are those of the magnetic state, whose order, uneven filling of the orbitals or slight distortion can give a site a gradient or an asymmetry that the structure's symmetry forbids. Where it makes a site's atoms differ, the largest is given. An NQR line leaves out the hyperfine field of that order, which would split it.", "The remaining notes are on the crystal's structure and ground state.", "r²SCAN can make the volume of a compound of divalent Eu 5% too small.", "r²SCAN can give a metal moments that are too large, or that the real one lacks, and can choose the wrong order."], "caution": "Some of these results are doubtful; see the notes after them.", "structure": {"cell": {"a": 10.054, "c": 6.15}, "sites": [["Eu", "6c", 0.143, 0.3869, 0], ["Al", "2b", "1/3", "2/3", 0.4225], ["V", "2a", 0, 0, 0.3253], ["S", "2b", "1/3", "2/3", 0.7829], ["S", "6c", 0.085, 0.216, 0.5816], ["S", "6c", 0.1001, 0.5856, 0.279]], "relaxed_in": "r²SCAN", "starting_structure": "a guess, made by putting other elements into another crystal's structure, and relaxing or resizing it with learned potentials"}, "values": {"sites": {"Eu": {"Vzz_1e21_V_per_m2": null}, "Al": {"Vzz_1e21_V_per_m2": -0.25, "asymmetry": 0.0, "Vzz_axis": "along c (towards a neighbouring S)", "isotope": "27Al", "quadrupole_coupling_size_MHz": 0.893, "highest_NQR_line_MHz": 0.268}, "V": {"Vzz_1e21_V_per_m2": 1.61, "asymmetry": 0.0, "isotope": "51V", "quadrupole_coupling_size_MHz": 2.02, "highest_NQR_line_MHz": 0.433}, "S1": {"Vzz_1e21_V_per_m2": 4.26, "asymmetry": 0.0, "isotope": "33S", "quadrupole_coupling_size_MHz": 7.15, "highest_NQR_line_MHz": 3.57}, "S2": {"Vzz_1e21_V_per_m2": -2.94, "asymmetry": 0.67, "isotope": "33S", "quadrupole_coupling_size_MHz": 4.93, "highest_NQR_line_MHz": 2.64}, "S3": {"Vzz_1e21_V_per_m2": 2.97, "asymmetry": 0.75, "isotope": "33S", "quadrupole_coupling_size_MHz": 4.99, "highest_NQR_line_MHz": 2.72}}}, "ground_state": {"method": "r²SCAN", "program": "dft", "energy_above_hull_meV_per_atom": 3, "magnetic_order": "ferromagnetic"}, "notes_on_the_results": {"notes": ["In 10²¹ V/m², Vzz comes out as +7.91 (asymmetry 0.82) at Eu. That isn't given as a value, since the f shell isn't half full, and this calculation can't be relied on for which of its orbitals are filled.", "By Löwdin's projections, Al's p orbital along the axis of Vzz holds 0.56 electrons, and the two across it 0.54 each on average. These counts move charge from anions to cations, so they compare only between sites with like neighbours, and to about 0.03 electron. In our tests an imbalance of under 0.2 electron followed the gradient poorly.", "At V, S1, S2 and S3, a coarser mesh of k-points may change the gradient by up to a quarter, or by 0.04 × 10²¹ V/m² where it is small.", "Where the asymmetry is near 1, Vzz's sign and axis say little.", "The remaining notes are on the crystal's structure and ground state.", "The V ions lie on a symmetry axis and, by a rough count from the net moment, may have their d level partly filled. Uniform strains that split it led to no clearly lower state, but no run started from a Jahn–Teller distortion that alternates from ion to ion. So r²SCAN could have missed a gap that needs such a distortion, or an order of the orbitals or charges.", "r²SCAN puts europium's filled 4f states too high, which often closes a gap, and then makes its magnetic order unreliable. In that functional the crystal's electrons nearly fill whole bands, so the real one may well be a semiconductor."]}, "run_times": {"this_property": ["r²SCAN single point with electric field gradients, 2 runs (24 atoms, spin-polarised): 3.5 min (200 k-points) and 4.0 min (539 k-points) on 16 vCPUs.", "r²SCAN single point (24 atoms, 288 k-points, spin-polarised): 14 min on 16 vCPUs (Intel Xeon).", "Together these used 5.7 vCPU-hours."]}}